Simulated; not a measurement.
{"formula": "Zr2NiAs", "space_group": "P2_1/m", "property": "orbital make-up of the electronic states", "method": {"name": "r²SCAN, with Löwdin's projections of the states", "program": "our DFT code", "known_error": "In our tests on 61 crystals, our DFT code and VASP agreed within 0.05 eV on a centre and 1 point on a share nine times in ten, but another choice of orbitals often changes a share by 10 to 60% of itself, and typically moves a centre by 0.1 eV, or by 0.3 for an early metal's d and 0.7 for a metal's p."}, "notes": ["Our DFT code projects the states on free atoms' orbitals, made orthogonal by Löwdin's method, and our own script averages over energy, so counts and shares are approximate.", "A shell's centre is the mean energy of the middle 80% of its filled states, over all its element's atoms, and its marks are the means around their 10% and 90% points. Its count includes its share of the bonds, so a formally empty shell has one too.", "Energies are from the Fermi level, and states are counted down to −12 eV, or −17 for Zr 4d, As 4s and As 4p. A shell may have gaps between its marks, so its centre is a mean and needn't be a level. Weight in a distant band can pull a mark far out, and the centre too.", "Densities of states are of both spins, and are converged to about 5%, except beside narrow peaks and in dips. Those at the Fermi level are averaged over about 0.1 eV, so beside a steep edge they take in its tail.", "The rest of the states lies in shells that aren't named, such as most elements' outer s, or in no orbital, as between the atoms. Most metals' empty p shells aren't projected on, so their neighbours' counts and shares take in part of that weight."], "structure": {"cell": {"a": 5.331, "b": 3.71, "c": 7.593, "beta": 110.01}, "sites": [["Zr", "2e", 0.2073, 0.25, 0.4206], ["Zr", "2e", 0.7274, 0.25, 0.9343], ["Ni", "2e", 0.1394, 0.25, 0.7968], ["As", "2e", 0.638, 0.25, 0.2904]], "relaxed_in": "r²SCAN", "starting_structure": "a calculated one, made by putting other elements into a structure from the Materials Project or the Crystallography Open Database and relaxing it with the learned potential PET-OMat"}, "values": {"filled_shells": {"Zr 4d": {"electrons_per_atom": 3.1, "centre_eV": -2.12, "lower_mark_eV": -5.6, "upper_mark_eV": -0.4}, "Ni 3d": {"electrons_per_atom": 8.8, "centre_eV": -2.32, "lower_mark_eV": -3.5, "upper_mark_eV": -1.2}, "As 4s": {"electrons_per_atom": 1.5, "centre_eV": -12.07, "lower_mark_eV": -12.5, "upper_mark_eV": -8.7}, "As 4p": {"electrons_per_atom": 3.8, "centre_eV": -4.18, "lower_mark_eV": -5.8, "upper_mark_eV": -1.4}}, "states_at_the_fermi_level_per_eV_per_atom": 0.62, "mean_states_per_eV_per_atom_in_ranges_from_the_fermi_level": {"−1.5 to 0 eV": 0.77, "−0.3 to 0 eV": 0.6, "0 to 0.3 eV": 0.81, "0 to 1.5 eV": 0.54}, "shares_at_the_fermi_level_percent": {"Zr 4d": 67, "Ni 3d": 20, "As 4p": 3, "the rest": 10}, "states_at_the_fermi_level_per_eV_per_atom_of_its_element": {"Zr 4d": 0.83, "Ni 3d": 0.51, "As 4s": 0.008, "As 4p": 0.071}}, "ground_state": {"method": "r²SCAN", "program": "our DFT code", "energy_above_hull_meV_per_atom": 0, "magnetic_order": "none"}, "notes_on_the_results": {"notes": ["Within 1.5 eV of the Fermi level the density of states, per eV and atom and averaged over about 0.1 eV, is highest (1.06) at the lower end of that range. Within 1.5 eV of the Fermi level it is lowest (0.34) at +1.30 eV."]}, "run_times": {"this_property": ["Our DFT code, r²SCAN single point with density of states (8 atoms, 350 k-points, 2,106-point k-mesh for the density of states): 36 s on 16 vCPUs (AMD EPYC)."]}}